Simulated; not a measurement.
{"step": "AlCpI* → Al(Cp)* + I*", "abbreviations": {"Cp": "cyclopentadienyl, C5H5"}, "face": "IrAl(110)", "about": "Part of a network of reactions for the thermal atomic layer deposition of IrAl on itself. The slab was cut from the crystal at rev-vdW-DF2's lattice (a = 3.006 Å), and is 6.5 Å thick, with its lowest 50% of atoms held and Al and Ir outermost. In rev-vdW-DF2 it had the lowest surface energy, by only 1 to 3%, of 8 endings of 5 low-index faces that aren't polar, each in its smallest cell, at chemical potentials midway between those of the film's equilibria with its two neighbouring solids. In rev-vdW-DF2's tests of this slab with Cl, CO and an adatom, a finer k-mesh than the energies' moved an energy of adsorption by up to 0.04 eV (2.2%), a wider cell (where the site was the same) by 0.02 eV (1.0%), and more held layers by 0.08 eV (4.1%), where the percentages are of those energies' mean size.", "method": "Plane-wave PAW DFT in our DFT code. rev-vdW-DF2 made the structures and vibrations, from starts that learned potentials proposed, and r²SCAN+rVV10, optB88-vdW and RPBE are single points on those structures. optB88-vdW is close kin to rev-vdW-DF2, so their agreement shows little, and RPBE has no dispersion, so it binds large fragments too weakly. A star marks what is adsorbed. Each fragment is alone in its cell on a clean face, where a film that grows is crowded and rough. Energies are electronic, with no zero-point energy unless they say so. The slab is Al32Ir32, with its lowest 32 atoms held, in a cell of 1.02 nm² by 25 Å, with a dipole correction. Its k-mesh is 2×2 shifted for structures and 3×3 for energies, which are extrapolated from a Gaussian smearing of 0.2 eV. Each energy had a search for lower electronic states. rev-vdW-DF2's also tested for a magnet, and the other methods have spin only where it found one. Wavenumbers are with the slab held still, so by the reduced mass the stretch of a bond to one of its atoms is too low, by up to about half where that atom is much the lighter. Reactants and products are each at their lowest found, and apart, from runs that aren't among those timed here. Atoms count as bonded within 1.22 times the sum of their covalent radii plus 0.1 Å, and hollows of different stacking aren't told apart.", "search": "The learned potential PET-MAD began 18 scans and 40 guesses with the bonds half made, and refined the lowest, which it also tried at 24 other places. Another learned potential climbed from 32 copies of the lowest tops. DFT tried 1 of the lowest paths, and a lower one may exist. Moves between sites and conformers are taken to be faster than the step. One calculator jumped between all these structures, which is the likely cause of any warning on its trajectory's energy.", "known_errors": ["Against 15 barriers of small molecules on Ru, Rh, Ir and NiAl, derived from measurements (three are those of functionals that match molecular beams, one of them RPBE), the mean absolute error was 0.41 eV (46% of the mean size) in rev-vdW-DF2, 0.50 (55%) in r²SCAN+rVV10, 0.35 (39%) in optB88-vdW and 0.16 (18%) in RPBE. On average rev-vdW-DF2 put the 7 from the gas 0.56 eV (77%) too low, the 5 splittings on the surface 0.29 eV (31%) too low and the 3 recombinations 0.28 eV (22%) too high. In rev-vdW-DF2, 29 differences between them of over 0.2 eV (0.87 on average) were 58% off, and 86% had the right sign. So rev-vdW-DF2 missed our pass mark (0.2 eV and 25%, with differences under 50% off and 85% right in sign). RPBE met it. Trends between faces are barely tested. No measured case had a halogen, a precursor or a large ligand, or was on Mo or a silicide.", "In all 26 whole reactions that were checked against tabulated enthalpies (of metal halides, carbonyls and RuO₄), all four methods put the way from the gaseous precursor to the film too far uphill, by a mean 1.6 to 1.9 eV a molecule (47% to 57% of the mean size). Their spread doesn't show this error, and how it's shared among the steps is unknown.", "A random 162 steps were searched again on PET-MAD alone, about three times as hard and from another seed. In rev-vdW-DF2 its top was over 0.1 eV lower (about 14% of a typical barrier) in 24, and that much higher in 11. Only 10 of the lower ones were converged saddles that lead to the products, and those were at most 0.5 eV lower.", "As a test of the program alone, VASP made r²SCAN+rVV10 single points on the same structures for 1099 steps of smaller fragments without spin. Its barriers differed from our DFT code's by a mean 0.004 eV (0.6% of their mean size), and by at most 0.03."], "outcome": "The top is a saddle that was converged on DFT's forces, with a negative curvature along its mode. DFT relaxations from its two sides gave the structures before and after it. Those could stop at 0.05 eV/Å, so either may be a shelf and no true minimum.", "top_above_the_reactants_eV": {"rev-vdW-DF2": 0.62, "r²SCAN+rVV10": 0.66, "optB88-vdW": 0.69, "RPBE": 0.96, "range": "0.34 eV, 46% of their mean size (0.07 eV without RPBE)"}, "reaction_energy_eV": {"rev-vdW-DF2": -0.02, "r²SCAN+rVV10": 0.02, "optB88-vdW": -0.13, "RPBE": -0.48, "range": "0.50 eV, 308% of their mean size (0.15 eV without RPBE)", "signs": "too near zero to tell"}, "rates": {"about": "By transition-state theory, at kT/h over the highest in free energy of the top and the two sides, with no tunnelling, diffusion or count of equivalent paths. Where two fragments meet, a constant is per site, and is to be multiplied by both coverages. The adsorbate's atoms vibrate harmonically on a rigid slab, with imaginary modes and those under 50 cm⁻¹ raised to that, which understates the entropy of what is loosely bound.", "°C": [200, 300, 400], "forward": {"rev-vdW-DF2_zero_point_change_to_the_top_eV": -0.01, "rev-vdW-DF2_prefactor_over_the_top_at_300_°C_per_s": "1.5e+12", "log10_rate_constant_per_s": {"rev-vdW-DF2": [5.7, 6.8, 7.6], "r²SCAN+rVV10": [5.2, 6.4, 7.3], "optB88-vdW": [4.9, 6.2, 7.1], "RPBE": [2.0, 3.8, 5.0], "range": [3.7, 3.0, 2.6], "range_without_RPBE": [0.8, 0.6, 0.5]}}, "backward": {"rev-vdW-DF2_zero_point_change_to_the_top_eV": -0.04, "rev-vdW-DF2_prefactor_over_the_top_at_300_°C_per_s": "1.6e+10", "log10_rate_constant_per_s": {"rev-vdW-DF2": [3.9, 4.9, 5.7], "r²SCAN+rVV10": [3.9, 4.9, 5.7], "optB88-vdW": [1.9, 3.3, 4.3], "RPBE": [-4.7, -2.1, -0.3], "range": [8.6, 7.0, 6.0], "range_without_RPBE": [2.0, 1.6, 1.4]}}}, "in_rev-vdW-DF2": {"apart": {"AlCpI*": "Al to 2 Al and 2 Ir; C to 1 Ir (×4); C to 1 Al", "Al(Cp)*": "Al to 2 Al and 2 Ir", "I*": "I to 1 Al and 2 Ir"}, "along_the_path": {"before": {"eV_against_the_top_on_the_structures_mesh": -0.31, "parting_Al1–I12_Å": 2.63, "bonded": "Al to 1 Al and 2 Ir; C to 1 Ir (×4); I to 1 Ir"}, "top": {"eV_against_the_top_on_the_structures_mesh": 0.0, "parting_Al1–I12_Å": 3.56, "bonded": "Al to 1 Al and 2 Ir; C to 1 Ir (×4); I to 1 Al and 2 Ir"}, "after": {"eV_against_the_top_on_the_structures_mesh": -0.4, "parting_Al1–I12_Å": 6.05, "bonded": "Al to 1 Al and 2 Ir; C to 1 Ir (×4); I to 1 Al and 2 Ir"}}, "at_the_top": {"bonds_to_the_slab_Å": {"Al1–Ir(s)": [2.39, 2.58], "Al1–Al(s)": [2.56], "C2–Ir(s)": [2.26], "C4–Ir(s)": [2.19], "C6–Ir(s)": [2.21], "C8–Ir(s)": [2.25], "I12–Ir(s)": [2.8, 3.01], "I12–Al(s)": [3.1]}, "own_bonds_Å": {"C2–C4": 1.45, "C4–C6": 1.51, "C6–C8": 1.45, "Al1–C10": 2.07, "C2–C10": 1.53, "C8–C10": 1.53}, "bader_charge_e": 0.41, "bader_charges_e": {"Al1": 1.67, "C2": -0.12, "C4": -0.14, "C6": -0.16, "C8": -0.12, "C10": -0.62, "I12": -0.28}, "work_function_eV": {"clean": 5.22, "with_it": 4.03}, "d_band_centre_of_the_bonded_atoms_when_clean_eV": -1.69, "largest_move_of_a_slab_atom_Å": 0.33, "wavenumbers_cm-1": "9 34 94 141 167 178 246 266 308 359 365 421 570 593 730 745 856 859 861 905 921 963 968 1006 1027 1040 1136 1213 1247 1290 1319 2842 3037 3047 3059 3062", "structure_Å": "Al1 0.00 0.00 1.72; C2 1.50 -2.75 2.02; H3 0.73 -3.40 2.47; C4 2.87 -3.22 1.93; H5 3.21 -4.14 2.41; C6 3.76 -2.01 1.93; H7 4.75 -2.05 2.41; C8 2.92 -0.83 2.04; H9 3.32 0.08 2.50; C10 1.50 -1.27 2.39; H11 1.42 -1.23 3.50; I12 -2.71 -2.23 2.30; Al(s) 1.15 -1.04 -0.32; Ir(s) -1.45 -1.03 -0.15; Ir(s) 0.27 1.45 -0.17; Ir(s) 2.01 -3.42 -0.08; Ir(s) 3.69 -1.06 -0.06; Al(s) -4.13 -0.91 -0.12; Ir(s) -3.16 -3.40 -0.20"}}, "doubts": ["Some of these results are doubtful; see the notes after them."], "notes_on_the_results": {"doubts": ["AlCpI* has a ring that lies on the slab, and holds its Al by only one carbon, so it's well on the way to splitting.", "On a rigid slab the saddle has no imaginary mode, so its lowest one is left out of the rates."]}, "run_times": ["a search for a fragment's poses with the learned potential PET-MAD (76 atoms): 521 s on 16 vCPUs (AMD EPYC).", "a search for a step's saddles with the learned potential PET-MAD (76 atoms): 605 s on 16 vCPUs (Intel Xeon).", "rev-vdW-DF2 search for a saddle and its ends in our DFT code, with the learned potential PET-MAD choosing the steps (76 atoms): 1,137 s on 16 vCPUs (Intel Xeon).", "rev-vdW-DF2 relaxation of a slab in our DFT code (64 atoms): 18 s on 16 vCPUs (AMD EPYC).", "rev-vdW-DF2 single point on a slab in our DFT code, with a search for lower electronic states, 3 runs (64 to 76 atoms): 13 to 334 s each on 16 vCPUs (AMD EPYC).", "r²SCAN+rVV10 single point on a slab in our DFT code, with a search for lower electronic states, 2 runs (64 to 76 atoms): 79 to 176 s each on 16 vCPUs (AMD EPYC, Intel Xeon).", "optB88-vdW single point on a slab in our DFT code, with a search for lower electronic states, 2 runs (64 to 76 atoms): 30 to 36 s each on 16 vCPUs (AMD EPYC).", "RPBE single point on a slab in our DFT code, with a search for lower electronic states, 2 runs (64 to 76 atoms): 19 to 30 s each on 16 vCPUs (AMD EPYC).", "searches for saddles and their ends with a learned potential, and not DFT (76 atoms): 10 s on one shared H100.", "rev-vdW-DF2 force constants of an adsorbate by finite differences in our DFT code, 2 runs (76 atoms): 679 to 963 s each on 16 vCPUs (Intel Xeon)."]}